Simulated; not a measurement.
{"formula": "W10O29", "space_group": "P2/m", "property": "relaxed structure and ground state", "method": {"name": "LAK", "program": "VASP 6.6.1", "in_general": "The crystal is relaxed with density functional theory in VASP, a plane-wave PAW code, using LAK, a meta-GGA functional, with spin. DFT starts from a learned potential's guess (PET-MAD or PET-OMat) where that lies near the starting structure, and from the starting structure too where the guess goes far. A few collinear magnetic orders are tried wherever a moment survives, and the relaxation keeps the starting symmetry unless such an order lowers it. All this is at 0 K, for perfectly ordered crystals, without zero-point energy, spin–orbit coupling, a Hubbard U or long-range dispersion forces. VASP gives the energies, forces and stresses, and our own optimiser moves the atoms and the cell, with the stress corrected for the finite cutoff."}, "caution": "Some of these results are doubtful; see the notes after them.", "structure": {"cell": {"a": 12.224, "b": 3.778, "c": 23.813, "beta": 94.93}, "sites": [["W", "2m", 0.0102, 0, 0.8248], ["W", "2m", 0.1156, 0, 0.3288], ["W", "2m", 0.1419, 0, 0.974], ["W", "2m", 0.1766, 0, 0.6198], ["W", "2m", 0.2363, 0, 0.485], ["W", "2m", 0.2787, 0, 0.1221], ["W", "2m", 0.3023, 0, 0.7742], ["W", "2m", 0.4039, 0, 0.2747], ["W", "2m", 0.4303, 0, 0.9263], ["W", "2m", 0.4758, 0, 0.5688], ["O", "1a", 0, 0, 0], ["O", "1d", 0.5, 0, 0], ["O", "2m", 0.0396, 0, 0.6381], ["O", "2m", 0.05, 0, 0.259], ["O", "2m", 0.0807, 0, 0.8957], ["O", "2m", 0.1289, 0, 0.5318], ["O", "2m", 0.1261, 0, 0.1537], ["O", "2m", 0.1633, 0, 0.7909], ["O", "2m", 0.1702, 0, 0.416], ["O", "2m", 0.2101, 0, 0.0506], ["O", "2m", 0.2522, 0, 0.6872], ["O", "2m", 0.2545, 0, 0.3122], ["O", "2m", 0.2908, 0, 0.9488], ["O", "2m", 0.3245, 0, 0.5742], ["O", "2m", 0.3347, 0, 0.2059], ["O", "2m", 0.3682, 0, 0.8449], ["O", "2m", 0.4018, 0, 0.4789], ["O", "2m", 0.4179, 0, 0.1025], ["O", "2m", 0.4584, 0, 0.7431], ["O", "2m", 0.4645, 0, 0.3615], ["O", "2n", 0.0218, 0.5, 0.8173], ["O", "2n", 0.1056, 0.5, 0.339], ["O", "2n", 0.1443, 0.5, 0.9733], ["O", "2n", 0.1858, 0.5, 0.61], ["O", "2n", 0.2551, 0.5, 0.4877], ["O", "2n", 0.2692, 0.5, 0.1289], ["O", "2n", 0.3133, 0.5, 0.7652], ["O", "2n", 0.3946, 0.5, 0.2852], ["O", "2n", 0.4372, 0.5, 0.9223], ["O", "2n", 0.4761, 0.5, 0.5624]], "relaxed_in": "LAK", "starting_structure": "a measured one from the Crystallography Open Database", "before_relaxation": {"space_group": "P2/m", "cell": {"a": 12.1, "b": 3.78, "c": 23.4, "beta": 95}, "sites": [["W", "2m", 0.019, 0, 0.822], ["W", "2m", 0.11, 0, 0.331], ["W", "2m", 0.147, 0, 0.974], ["W", "2m", 0.178, 0, 0.618], ["W", "2m", 0.24, 0, 0.483], ["W", "2m", 0.273, 0, 0.128], ["W", "2m", 0.308, 0, 0.771], ["W", "2m", 0.403, 0, 0.28], ["W", "2m", 0.437, 0, 0.923], ["W", "2m", 0.47, 0, 0.568], ["O", "1a", 0, 0, 0], ["O", "1d", 0.5, 0, 0], ["O", "2m", 0.034, 0, 0.643], ["O", "2m", 0.046, 0, 0.255], ["O", "2m", 0.083, 0, 0.898], ["O", "2m", 0.105, 0, 0.525], ["O", "2m", 0.127, 0, 0.153], ["O", "2m", 0.163, 0, 0.796], ["O", "2m", 0.175, 0, 0.407], ["O", "2m", 0.21, 0, 0.051], ["O", "2m", 0.243, 0, 0.694], ["O", "2m", 0.257, 0, 0.306], ["O", "2m", 0.292, 0, 0.948], ["O", "2m", 0.313, 0, 0.578], ["O", "2m", 0.338, 0, 0.204], ["O", "2m", 0.372, 0, 0.847], ["O", "2m", 0.4, 0, 0.474], ["O", "2m", 0.418, 0, 0.103], ["O", "2m", 0.452, 0, 0.745], ["O", "2m", 0.467, 0, 0.356], ["O", "2n", 0.019, 0.5, 0.822], ["O", "2n", 0.11, 0.5, 0.331], ["O", "2n", 0.147, 0.5, 0.974], ["O", "2n", 0.178, 0.5, 0.618], ["O", "2n", 0.24, 0.5, 0.483], ["O", "2n", 0.273, 0.5, 0.128], ["O", "2n", 0.308, 0.5, 0.771], ["O", "2n", 0.403, 0.5, 0.28], ["O", "2n", 0.437, 0.5, 0.923], ["O", "2n", 0.47, 0.5, 0.568]]}}, "values": {"volume_Å3_per_atom": 14.05, "density_g_per_cm3": 6.98, "formation_energy_eV_per_atom": -2.395, "band_gap_eV": 0.0, "magnetic_order": "none"}, "measured": ["Measured at an unlisted temperature: a = 12.100 Å, b = 3.780 Å, c = 23.400 Å and β = 95.00° (Arkiv foer Kemi 1, 513, 1949; COD 1538317). The relaxed volume is 2.8% larger. In the measured cell, the relaxed fractional coordinates put the farthest atom 0.32 Å from its measured place. One W atom's nearest neighbours in the measured crystal include O at 1.88 Å, and in the relaxed one those two lie 2.13 Å apart, while another O has come from 1.90 to 1.77 Å."], "notes_on_the_results": {"notes": ["Relaxed W₁₀O₂₉: space group P2/m, 78 atoms in the primitive cell, 14.05 Å³ per atom, 6.98 g/cm³", "Neighbours: W1, W2, W3, W6, W7, W8 and W9 have 6 O at 1.77 to 2.14 Å [WO₆ octahedron, uneven bonds, angles 80 to 100°]. W4 has 6 O at 1.77 to 2.19 Å [WO₆ octahedron, uneven bonds, angles 71 to 102°]. W5 and W10 have 6 O (5 at 1.75 to 2.04 and 1 at 2.25 to 2.30 Å) [WO₆ octahedron, uneven bonds, angles 71 to 108°]. O1, O2, O5, O10, O13, O21, O22, O23, O24, O25, O26, O27, O28, O29 and O30 have 2 W at 1.83 to 1.96 Å (163 to 180° apart). O3, O4, O7, O8, O9, O11, O12, O15, O16, O18, O19 and O20 have 2 W (1 at 1.75 to 1.80 and 1 at 2.02 to 2.14 Å) (166 to 176° apart). O6 has 2 W at 1.79 and 2.13 Å (117° apart). O14 has 3 W (1 at 1.87, 1 at 2.19 and 1 at 2.30 Å). O17 has 3 W (1 at 1.95, 1 at 2.04 and 1 at 2.25 Å). The shortest W–W distance is 3.35 Å.", "This relaxation began from a learned potential's guess, far from the starting structure, from which the calculation couldn't be completed.", "Formation energy: −2.395 eV per atom, from bcc W (space group Im-3m) and O₂ molecules.", "Magnetism: no moments survive from a start with parallel spins. A doubled cell would be over our limit of 80 atoms, and so spins that are one cell apart couldn't be opposed, as in W–W pairs at 3.78 Å. Moments that survive only when those are opposed would have been missed.", "Band gap (LAK): none, so it is a metal. Its Fermi level lies about 0.7 eV above a gap of about 1.6 eV, with 4 electrons between them for every 78 atoms. The density of states at the Fermi level, averaged over about 0.1 eV, is 0.11 per eV per atom."]}, "run_times": {"this_calculation": ["The learned potential PET-MAD, first guess at the structure, which DFT may not use (78 atoms): 38 s on 4 vCPUs (AMD EPYC).", "VASP, LAK single point, 2 runs (78 atoms, 8 k-points, spin-polarised, light settings): 4.6 to 4.9 h each on 16 vCPUs.", "VASP, LAK single point (78 atoms, 48 k-points): 1.8 h on 32 vCPUs (Intel Xeon).", "The learned potential PET-OMat, finite-difference Hessian to precondition DFT's relaxation, 2 runs (78 atoms): 49 to 51 s each on 4 vCPUs (AMD EPYC).", "VASP, LAK relaxation (78 atoms, 20 k-points, 10 steps): 3.0 h on 32 vCPUs (AMD EPYC).", "VASP, LAK relaxation, unfinished (78 atoms, 10 k-points, spin-polarised): 10 h on 32 vCPUs (Intel Xeon).", "VASP, LAK single point, unfinished, 7 runs (78 atoms, 21 k-points, spin-polarised, light settings): 6.0 h each on 16 vCPUs, summing to 42 h.", "VASP, LAK single point with band energies (78 atoms, 48 k-points, bands at 55 k-points): 3.8 h on 32 vCPUs (AMD EPYC).", "Together these used 1417 vCPU-hours."]}}